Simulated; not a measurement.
{"formula": "In2GeTe", "space_group": "I-42d", "property": "infrared spectrum", "method": {"name": "r²SCAN+rVV10, from the harmonic vibrations at Γ and the Born charges, with the response to a field in r²SCAN", "program": "dft", "known_error": "In our tests of r²SCAN on 200 measured infrared and Raman lines of 41 crystals, half of the frequencies were within 1.6% and nine in ten within 7%, soft ones worst, but no intensity was compared with a measurement."}, "notes": ["By symmetry, the optical modes are A1 + 3B1, seen in Raman spectra alone; 3B2 + 6E, seen in both Raman and infrared spectra; and 2A2, seen in neither.", "Only a few kinds of bond are examined in naming a mode's motion, so it may also stretch others.", "The lines are at their harmonic, transverse frequencies. Stability away from Γ wasn't calculated. Intensities are areas, averaged over directions and for a mole of the formula as it's written. A relative one has the largest as 100, and is null where symmetry forbids the line. Brackets give the direction of the field that is absorbed. Only the main shares of the kinetic energy are given.", "The remaining notes are on the crystal's structure and ground state.", "The ground state's two gaps alone don't show whether spin–orbit coupling has inverted the bands.", "With spin–orbit coupling a gap in r²SCAN+rVV10 is usually too narrow, unless the bands are inverted, so it needn't be nearer the real one than the gap without."], "caution": "Some of these results are doubtful; see the notes after them.", "values": {"infrared_active_lines": 9, "strongest_line_cm-1": null}, "structure": {"cell": {"a": 6.358, "c": 12.747}, "sites": [["In", "8d", 0.206, 0.25, 0.125], ["Ge", "4a", 0, 0, 0], ["Te", "4b", 0, 0, 0.5]], "relaxed_in": "r²SCAN+rVV10", "starting_structure": "a calculated one from the Alexandria database"}, "ground_state": {"method": "r²SCAN+rVV10", "program": "dft", "energy_above_hull_meV_per_atom": 6, "magnetic_order": "none"}, "notes_on_the_results": {"notes": ["In r²SCAN+rVV10 the least direct gap is only 0.24 eV, under our limit of 0.3 eV, below which the response to a field may not be converged. So the spectrum's numbers are only as calculated, and none but the number of lines counts as a value.", "The Born charges, as means over directions and each element's atoms, are 2.26 for In, −1.34 for Ge and −3.19 for Te.", "Spin–orbit coupling more than halves the gap in r²SCAN+rVV10, so these values, which leave it out, may be far off.", "The remaining notes are on the crystal's structure and ground state.", "In r²SCAN+rVV10, a gap as narrow as this crystal's is often half the real one, or less."]}, "run_times": {"this_property": ["r²SCAN+rVV10 finite-difference Γ-point phonons with their ground state (8 atoms, 147 k-points): 67 s on 16 vCPUs (AMD EPYC).", "r²SCAN DFPT permittivity and Born charges with their ground state (8 atoms, 147 k-points, 8×8×8 k-mesh for the density and further k-points of its own for the field's response): 67 s on 16 vCPUs (Intel Xeon).", "Together these used 36 vCPU-minutes."]}}